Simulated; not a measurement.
{"series": "Permittivity and gap: perovskite SrTiO₃ with n times 1 Sc for Ti and 1 Ta for Ti, in the lowest arrangement found, stress-free", "what_changes": "the share", "about": "These values are gathered from the members' own records, and the series may have further members that aren't given here. A pair of members is compared in the methods that have both. The methods disagree on it if two put it in opposite orders, each by more than any stated margin, and it's otherwise too close to tell if one is within that margin. Signs are counted likewise. A percentage is null where the mean size is within the margin. Agreement between methods doesn't show that they're right.", "quantities": [{"quantity": "1000 over the mean static permittivity", "methods_and_checks": [{"for": ["n = 0"], "about": "DFT in VASP at 0 K, in small ordered cells, from structures that the learned potential PET-MAD proposed. Each functional has its own relaxations. A ferroelectric cell's permittivity is that of one frozen domain. So a dopant or strain that makes it more polar can lower it here, and yet raise it at room temperature, by bringing the Curie point nearer. No such permittivity has a check against measurements. Of the checks against measurements that bear on such cells, r²SCAN+rVV10 passed 2 and missed 2, as the members' records say. Undoped SrTiO₃ is slightly ferroelectric here in r²SCAN+rVV10 and PBEsol, but not in the LDA, so a change that undoes this can raise its permittivity. The real crystal isn't polar even when cold, because of its ions' quantum motion, which is left out here."}, {"for": ["n = 1 in 8 formula units, Sr₈Ti₆ScTaO₂₄", "n = 1 in 4 formula units, Sr₄Ti₂ScTaO₁₂"], "about": "DFT in VASP at 0 K, in small ordered cells, from structures that the learned potential PET-MAD proposed. Each functional has its own relaxations. A ferroelectric cell's permittivity is that of one frozen domain. So a dopant or strain that makes it more polar can lower it here, and yet raise it at room temperature, by bringing the Curie point nearer. No such permittivity has a check against measurements. Of the checks against measurements that bear on such cells, r²SCAN+rVV10 passed 2 and missed 3, as the members' records say. It missed the check of changes with doping and alloying. A doped cell is one arrangement in one shape of cell, either of which can decide the sign of a change. Undoped SrTiO₃ is slightly ferroelectric here in r²SCAN+rVV10 and PBEsol, but not in the LDA, so a change that undoes this can raise its permittivity. The real crystal isn't polar even when cold, because of its ions' quantum motion, which is left out here."}], "members": [{"member": "n = 0", "note": "By formal charges, its ions' shifts give a polarisation in µC/cm² of 8.6 in r²SCAN+rVV10, 13.5 in PBEsol and 0 in the LDA. Its own record lists a doubt.", "r²SCAN+rVV10": 1.5, "PBEsol": 3.1, "LDA": 1.5}, {"member": "n = 1 in 8 formula units, Sr₈Ti₆ScTaO₂₄", "note": "As the cell repeats, its added Ta and Sc atoms form endless rows of sites under 4 Å apart. Its own record lists a doubt.", "r²SCAN+rVV10": 6.0, "PBEsol": 6.2}, {"member": "n = 1 in 4 formula units, Sr₄Ti₂ScTaO₁₂", "note": "As the cell repeats, its added Sc and Ta atoms form endless sheets of sites under 4 Å apart. Its own record lists a doubt.", "r²SCAN+rVV10": 11.3, "PBEsol": 13.0}]}, {"quantity": "the permittivity between fields of ±1 MV/cm along the most polarisable axis", "methods_and_checks": [{"for": ["n = 0"], "about": "DFT in VASP at 0 K, in small ordered cells, from structures that the learned potential PET-MAD proposed. Each functional has its own relaxations. Of the checks against measurements that bear on such cells, r²SCAN+rVV10 passed none and missed 1, as the members' records say."}, {"for": ["n = 1 in 8 formula units, Sr₈Ti₆ScTaO₂₄", "n = 1 in 4 formula units, Sr₄Ti₂ScTaO₁₂"], "about": "DFT in VASP at 0 K, in small ordered cells, from structures that the learned potential PET-MAD proposed. Each functional has its own relaxations. Of the checks against measurements that bear on such cells, r²SCAN+rVV10 passed none and missed 1, as the members' records say. A doped cell is one arrangement in one shape of cell, either of which can decide the sign of a change."}], "members": [{"member": "n = 0", "note": "The field switches it in r²SCAN+rVV10 and PBEsol. Its own record lists a doubt.", "r²SCAN+rVV10": 239.0, "PBEsol": 267.0, "LDA": 195.0}, {"member": "n = 1 in 8 formula units, Sr₈Ti₆ScTaO₂₄", "note": "As the cell repeats, its added Ta and Sc atoms form endless rows of sites under 4 Å apart. The field switches it in r²SCAN+rVV10 and PBEsol. Its own record lists a doubt.", "r²SCAN+rVV10": 161.0, "PBEsol": 179.0}, {"member": "n = 1 in 4 formula units, Sr₄Ti₂ScTaO₁₂", "note": "As the cell repeats, its added Sc and Ta atoms form endless sheets of sites under 4 Å apart. The field switches it in every functional. Its own record lists a doubt.", "r²SCAN+rVV10": 161.0, "PBEsol": 180.0}]}, {"quantity": "the gap, in eV", "methods_and_checks": [{"for": ["n = 0"], "about": "DFT in VASP at 0 K, in small ordered cells, from structures that the learned potential PET-MAD proposed. Each functional has its own relaxations, but for the hybrids and any G₀W₀, which are on the r²SCAN+rVV10 structures. Of the checks against measurements that bear on such cells, HSE06 passed 1 and missed none, as the members' records say."}, {"for": ["n = 1 in 8 formula units, Sr₈Ti₆ScTaO₂₄", "n = 1 in 4 formula units, Sr₄Ti₂ScTaO₁₂"], "about": "DFT in VASP at 0 K, in small ordered cells, from structures that the learned potential PET-MAD proposed. Each functional has its own relaxations, but for the hybrids and any G₀W₀, which are on the r²SCAN+rVV10 structures. Of the checks against measurements that bear on such cells, HSE06 passed 1 and missed none, as the members' records say. A doped cell is one arrangement in one shape of cell, either of which can decide the sign of a change."}], "members": [{"member": "n = 0", "note": "Its own record lists a doubt.", "r²SCAN+rVV10": 2.38, "PBEsol": 2.12, "LDA": 1.98, "HSE06": 3.49, "dielectric-dependent hybrid": 3.42}, {"member": "n = 1 in 8 formula units, Sr₈Ti₆ScTaO₂₄", "note": "As the cell repeats, its added Ta and Sc atoms form endless rows of sites under 4 Å apart. Its own record lists a doubt.", "r²SCAN+rVV10": 2.33, "PBEsol": 1.98, "LDA": 1.89, "HSE06": 3.44, "dielectric-dependent hybrid": 3.51}, {"member": "n = 1 in 4 formula units, Sr₄Ti₂ScTaO₁₂", "note": "As the cell repeats, its added Sc and Ta atoms form endless sheets of sites under 4 Å apart. Its own record lists a doubt.", "r²SCAN+rVV10": 2.66, "PBEsol": 2.37, "LDA": 2.14, "HSE06": 3.8, "dielectric-dependent hybrid": 3.96}], "agreement": {"margin": 0.02, "all methods": {"on_each_member's_sign": {"agree": 3, "disagree": 0}, "on_each_pair's_order": {"agree": 2, "disagree": 1}}, "PBEsol against r²SCAN+rVV10": {"on_each_member's_sign": {"agree": 3, "disagree": 0}, "on_each_pair's_order": {"agree": 3, "disagree": 0}, "mean_difference": -0.3, "mean_absolute_difference_as_percent_of_the_mean_size": 12.2, "mean_absolute_difference_in_changes_between_members_as_percent_of_their_mean_size": 27.3}, "LDA against r²SCAN+rVV10": {"on_each_member's_sign": {"agree": 3, "disagree": 0}, "on_each_pair's_order": {"agree": 3, "disagree": 0}, "mean_difference": -0.453, "mean_absolute_difference_as_percent_of_the_mean_size": 18.5, "mean_absolute_difference_in_changes_between_members_as_percent_of_their_mean_size": 36.4}, "HSE06 against r²SCAN+rVV10": {"on_each_member's_sign": {"agree": 3, "disagree": 0}, "on_each_pair's_order": {"agree": 3, "disagree": 0}, "mean_difference": 1.12, "mean_absolute_difference_as_percent_of_the_mean_size": 45.6, "mean_absolute_difference_in_changes_between_members_as_percent_of_their_mean_size": 9.1}, "dielectric-dependent hybrid against r²SCAN+rVV10": {"on_each_member's_sign": {"agree": 3, "disagree": 0}, "on_each_pair's_order": {"agree": 2, "disagree": 1}, "mean_difference": 1.17, "mean_absolute_difference_as_percent_of_the_mean_size": 47.8, "mean_absolute_difference_in_changes_between_members_as_percent_of_their_mean_size": 78.8}}}]}